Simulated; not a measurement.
{"formula": "Cd3ZnO4", "space_group": "P-43m", "property": "Seebeck coefficient against doping and temperature", "of": {"carriers": "electrons"}, "method": {"name": "Boltzmann equation at a constant relaxation time, on r²SCAN's bands with spin–orbit coupling", "program": "The DFT code and BoltzTraP2 26.3.1", "known_error": "In our tests on 18 doped crystals with gaps under 1 eV in r²SCAN, it missed 76 measured coefficients by 24 μV/K in the median, and nine in ten by under 100."}, "notes": ["BoltzTraP2 interpolated the bands from 82 k-points that symmetry leaves distinct, and misses further points near the edges by about 1 meV.", "The undoped values hang on the gap, and the coefficient above all on the assumption that electrons and holes have the same relaxation time.", "Each mass is that of one parabolic band with as many electrons and the same conductivity or Seebeck coefficient. Those are of the electrons alone, and count the undoped crystal's own among them.", "While one sign of carrier conducts, the coefficient depends on how the relaxation time changes with energy, and not on its length. The second set of values has scattering in proportion to the density of states, which in doped crystals missed measurements by more, nearly always falling short, and sometimes had the wrong sign.", "Doping only moves the Fermi level in the static crystal's bands, which is crude at 10²¹ per cm³. Phonon drag and polarons are left out, and whether the crystal can be so doped or so heated isn't calculated.", "The remaining notes are on the crystal's structure and ground state.", "The gap of an oxide of Zn, Cd, In or tetravalent Sn in r²SCAN is often half the real one."], "caution": "Some of these results are doubtful; see the notes after them.", "values": {"net_doping_per_cm3": [1e+18, 1e+19, 1e+20, 1e+21], "seebeck_coefficient_microvolt_per_K": {"300 K": [-156, -60, null, null], "600 K": [-128, -112, null, null], "900 K": [-99, -109, -73, null]}, "seebeck_coefficient_with_scattering_by_density_of_states_microvolt_per_K": {"300 K": [-86, -12, null, null], "600 K": [-79, -37, null, null], "900 K": [-59, -48, -11, null]}, "conductivity_over_relaxation_time_1e18_per_ohm_m_s": {"300 K": [0.34, 2.1, null, null], "600 K": [0.97, 2.1, null, null], "900 K": [2.5, 3.0, 11, null]}, "undoped_seebeck_coefficient_microvolt_per_K": {"300 K": -235, "600 K": -125, "900 K": -97}, "undoped_seebeck_coefficient_with_scattering_by_density_of_states_microvolt_per_K": {"300 K": -196, "600 K": -85, "900 K": -61}, "undoped_conductivity_over_relaxation_time_1e18_per_ohm_m_s": {"300 K": 0.078, "600 K": 0.89, "900 K": 2.4}, "undoped_carriers_of_each_sign_per_cm3": {"300 K": 2.1e+17, "600 K": 3.6e+18, "900 K": 1.3e+19}, "fermi_level_above_the_conduction_band_bottom_eV": {"300 K": [0.04, 0.19, null, null], "600 K": [0.08, 0.17, null, null], "900 K": [0.16, 0.2, 0.48, null]}, "conductivity_mass_in_electron_masses": {"300 K": [0.086, 0.13, null, null], "600 K": [0.12, 0.15, null, null], "900 K": [0.17, 0.18, 0.26, null]}, "seebeck_mass_in_electron_masses": {"300 K": [0.066, 0.095, null, null], "600 K": [0.089, 0.1, null, null], "900 K": [0.12, 0.12, 0.18, null]}, "highest_power_factor_over_relaxation_time_1e10_W_per_m_K2_s": {"300 K": 0.85, "600 K": 2.7, "900 K": 5.8}, "doping_at_that_power_factor_per_cm3": {"300 K": 2e+18, "600 K": 3e+19, "900 K": 1e+20}, "seebeck_coefficient_at_that_power_factor_microvolt_per_K": {"300 K": -119, "600 K": -75, "900 K": -72}, "with_a_coefficient_of_at_least_100_microvolt_per_K": {"highest_power_factor_over_relaxation_time_1e10_W_per_m_K2_s": {"600 K": 2.7, "900 K": 5.3}, "doping_at_that_power_factor_per_cm3": {"600 K": 1e+19, "900 K": 4e+19}, "seebeck_coefficient_at_that_power_factor_microvolt_per_K": {"600 K": -101, "900 K": -100}}, "gap_of_these_bands_eV": 0.17}, "structure": {"cell": {"a": 4.935}, "sites": [["Cd", "3c", 0, 0.5, 0.5], ["Zn", "1a", 0, 0, 0], ["O", "4e", 0.2317, 0.2317, 0.2317]], "relaxed_in": "r²SCAN", "starting_structure": "a calculated one from the Alexandria database"}, "ground_state": {"method": "r²SCAN", "program": "dft", "energy_above_hull_meV_per_atom": 85, "magnetic_order": "none"}, "notes_on_the_results": {"notes": ["The undoped crystal's own electrons and holes change the coefficient by 10 μV/K or more up to 10¹⁸ per cm³ at 600 K and up to 10¹⁹ at 900 K, and the second set's often at heavier doping and lower temperature too. Those values hang on the gap, and on giving electrons and holes the same relaxation time. r²SCAN usually makes a gap too narrow. HSE06 gives these bands a gap of 1.21 eV.", "The bands have a gap of 0.17 eV, against a gap of 0.20 eV without spin–orbit coupling.", "Within 0.3 eV of their bottom, the conduction bands have minima at Γ (one valley).", "A null Seebeck coefficient at one doping is where the Fermi level would lie over 0.5 eV beyond the gap, which wasn't calculated.", "The highest power factor is sought among the dopings of 10¹⁷ to 10²¹ per cm³ that give the coefficient the carriers' own sign, and leave the Fermi level within 0.5 eV of the gap. At 900 K it is still rising at one of those limits. At 600 and 900 K its coefficient is under 100 μV/K in size, so the carriers' own conduction of heat would leave a poor thermoelectric.", "The remaining notes are on the crystal's structure and ground state.", "Another structure of this formula, one from Alexandria in space group Pmn2_1, lies 22 meV per atom below the crystal."]}, "run_times": {"this_property": ["r²SCAN+SOC single point with band energies, 2 runs (8 atoms, 256 k-points): 11 s (bands at 28 k-points) and 12 s (bands at 58 k-points) on 16 vCPUs (AMD EPYC).", "r²SCAN+SOC single point with band energies, 2 runs (8 atoms, 256 k-points, bands at 8 k-points): 18 to 20 s each on 4 vCPUs (AMD EPYC).", "BoltzTraP2, band interpolation and Boltzmann transport (8 atoms, 18 bands, 82 irreducible k-points): 18 s on 4 vCPUs (AMD EPYC).", "BoltzTraP2, band interpolation and search for valleys (8 atoms, 18 bands, 82 irreducible k-points): 13 s on 4 vCPUs (AMD EPYC).", "Together these used 11 vCPU-minutes."]}}